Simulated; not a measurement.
{"formula": "Ba2AsF7", "space_group": "C2/c", "property": "phonon spectrum", "method": {"name": "harmonic phonons by finite displacements in r²SCAN", "program": "Our DFT code for the forces and phonopy 4.13 for the interpolation, with our own scripts for the force constants and sums", "known_error": "In our tests of r²SCAN, 11 of 136 crystals with a measured structure had an imaginary mode, and in 7 crystals whose lowest mode was at 20i to 73i cm⁻¹, VASP's lay within 9 cm⁻¹ of it."}, "notes": ["The force constants are from frozen waves at 6 distinct wavevectors, on a superlattice that is at least 14 Å across.", "The LO–TO splitting is from Born charges and ε∞ found by perturbation theory in our DFT code with r²SCAN.", "The optical frequencies at Γ are without the shift of the longitudinal modes.", "The zone's boundary is listed only where a wave doubles the cell.", "The dispersion's lines are in the reciprocal axes of the conventional cell, and run from Γ up to the wave that doubles the primitive cell. A point with * is interpolated, which is least sure for the lowest branches, and can make a real mode imaginary. At ζ = 0 the longitudinal modes have their shift for that direction.", "A negative frequency is an imaginary one.", "Wavevectors q are in the reciprocal axes of the conventional cell.", "The remaining notes are on the crystal's structure and ground state.", "The gap of a halide in r²SCAN is typically 25 to 35% too narrow, by our tests."], "caution": "Some of these results are doubtful; see the notes after them.", "structure": {"cell": {"a": 13.875, "b": 7.133, "c": 8.829, "beta": 129.64}, "sites": [["Ba", "8f", 0.1944, 0.0449, 0.1006], ["As", "4e", 0, 0.3895, 0.25], ["F", "4e", 0, 0.1363, 0.25], ["F", "8f", 0.0886, 0.344, 0.1452], ["F", "8f", 0.1661, 0.3507, 0.5078], ["F", "8f", 0.1542, 0.1754, 0.7921]], "relaxed_in": "r²SCAN", "starting_structure": "a calculated one from the Alexandria database"}, "values": {"has_imaginary_modes": true, "most_imaginary_frequency_cm-1": -32, "most_imaginary_at": "q = (1, 0, 0)", "highest_frequency_cm-1": 594, "optical_frequencies_at_gamma_cm-1": [32, 54, 65, 66, 71, 82, 86, 87, 89, 94, 98, 101, 112, 114, 114, 121, 130, 131, 137, 146, 149, 153, 158, 162, 164, 181, 181, 201, 210, 212, 212, 219, 220, 233, 238, 242, 243, 246, 269, 273, 278, 281, 301, 301, 309, 318, 341, 347, 350, 354, 374, 377, 381, 413, 417, 568, 570], "highest_longitudinal_frequency_at_gamma_cm-1": 594, "frequencies_at_zone_boundary_cm-1": {"q = (1, 0, 0)": [-32, 37, 52, 61, 66, 67, 67, 72, 74, 83, 85, 90, 101, 102, 112, 112, 117, 118, 125, 128, 132, 139, 143, 146, 154, 157, 165, 166, 190, 193, 204, 206, 217, 217, 219, 221, 224, 229, 247, 253, 261, 269, 272, 273, 280, 284, 298, 317, 348, 349, 352, 352, 364, 365, 409, 422, 427, 435, 566, 572], "q = (1, 0, 1/2)": [24, 24, 44, 44, 50, 50, 75, 75, 84, 84, 92, 92, 106, 106, 110, 110, 121, 121, 128, 128, 133, 133, 147, 147, 155, 155, 163, 163, 183, 183, 205, 205, 214, 214, 218, 218, 234, 234, 244, 244, 259, 259, 275, 275, 297, 297, 329, 329, 338, 338, 350, 350, 372, 372, 408, 408, 423, 423, 570, 570], "q = (0, 0, 1/2)": [26, 26, 50, 50, 58, 58, 69, 69, 81, 81, 93, 93, 104, 104, 106, 106, 119, 119, 125, 125, 133, 133, 144, 144, 150, 150, 174, 174, 177, 177, 205, 205, 221, 221, 222, 222, 228, 228, 241, 241, 265, 265, 274, 274, 298, 298, 316, 316, 339, 339, 348, 348, 367, 367, 413, 413, 429, 429, 569, 569], "q = (1/2, 1/2, 0)": [34, 41, 49, 52, 52, 63, 66, 71, 71, 78, 85, 88, 94, 100, 104, 114, 119, 119, 124, 134, 135, 137, 139, 150, 154, 156, 160, 172, 177, 187, 209, 210, 213, 214, 222, 222, 231, 238, 247, 251, 254, 256, 264, 287, 288, 307, 309, 318, 344, 347, 349, 358, 363, 372, 379, 387, 413, 418, 577, 581], "q = (1/2, 1/2, 1/2)": [35, 41, 45, 48, 59, 59, 61, 69, 80, 84, 87, 92, 92, 94, 111, 115, 117, 121, 127, 131, 134, 137, 138, 141, 149, 154, 167, 174, 175, 178, 204, 210, 218, 221, 221, 227, 228, 229, 236, 252, 269, 270, 273, 278, 280, 297, 305, 326, 346, 346, 354, 356, 364, 375, 379, 386, 413, 418, 573, 584]}, "dispersion_cm-1": {"(ζ, 0, 0)": {"ζ = 0": [0, 0, 0, 32, 54, 65, 66, 74, 82, 86, 87, 94, 98, 101, 105, 112, 114, 114, 129, 130, 132, 137, 146, 153, 156, 158, 164, 181, 181, 201, 204, 210, 212, 212, 219, 220, 234, 238, 242, 245, 246, 269, 273, 281, 295, 301, 301, 318, 341, 346, 347, 354, 374, 375, 381, 413, 417, 449, 568, 570], "ζ = 1/2*": [15, 27, 31, 41, 52, 62, 74, 74, 82, 87, 90, 92, 98, 105, 107, 109, 109, 122, 124, 128, 129, 140, 141, 148, 154, 157, 167, 171, 188, 201, 203, 208, 213, 215, 217, 219, 230, 232, 244, 252, 258, 268, 272, 283, 285, 288, 307, 313, 341, 347, 349, 350, 369, 372, 397, 418, 422, 444, 567, 572], "ζ = 1": [-32, 37, 52, 61, 66, 67, 67, 72, 74, 83, 85, 90, 101, 102, 112, 112, 117, 118, 125, 128, 132, 139, 143, 146, 154, 157, 165, 166, 190, 193, 204, 206, 217, 217, 219, 221, 224, 229, 247, 253, 261, 269, 272, 273, 280, 284, 298, 317, 348, 349, 352, 352, 364, 365, 409, 422, 427, 435, 566, 572]}, "(0, ζ, 0)": {"ζ = 0": [0, 0, 0, 32, 55, 65, 66, 71, 82, 86, 87, 89, 94, 98, 101, 114, 114, 121, 128, 131, 133, 137, 146, 149, 153, 158, 162, 164, 181, 181, 210, 212, 212, 219, 220, 233, 236, 242, 243, 246, 251, 269, 278, 281, 296, 301, 309, 318, 325, 341, 347, 350, 354, 374, 377, 383, 413, 417, 570, 594], "ζ = 1/2*": [16, 37, 41, 48, 59, 64, 67, 71, 72, 79, 81, 89, 91, 96, 103, 113, 122, 125, 125, 132, 134, 137, 137, 149, 153, 154, 167, 171, 178, 187, 203, 214, 215, 217, 222, 225, 231, 238, 249, 249, 255, 256, 268, 276, 290, 299, 306, 321, 346, 347, 348, 356, 365, 367, 375, 397, 413, 419, 573, 586], "ζ = 1": [-32, 37, 52, 61, 66, 67, 67, 72, 74, 83, 85, 90, 101, 102, 112, 112, 117, 118, 125, 128, 132, 139, 143, 146, 154, 157, 165, 166, 190, 193, 204, 206, 217, 217, 219, 221, 224, 229, 247, 253, 261, 269, 272, 273, 280, 284, 298, 317, 348, 349, 352, 352, 364, 365, 409, 422, 427, 435, 566, 572]}, "(0, 0, ζ)": {"ζ = 0": [0, 0, 0, 32, 54, 65, 66, 71, 82, 86, 87, 94, 98, 100, 101, 112, 114, 114, 122, 129, 131, 137, 146, 152, 153, 158, 164, 175, 181, 181, 201, 210, 212, 219, 220, 221, 234, 238, 242, 246, 269, 273, 276, 279, 281, 301, 301, 318, 341, 345, 347, 354, 374, 376, 381, 413, 417, 452, 568, 570], "ζ = 1/4*": [17, 19, 40, 40, 57, 60, 67, 70, 83, 85, 89, 92, 99, 101, 106, 109, 110, 119, 123, 130, 130, 136, 147, 148, 153, 154, 168, 177, 178, 180, 203, 210, 213, 213, 219, 225, 231, 232, 247, 253, 262, 266, 272, 275, 285, 306, 308, 318, 339, 344, 345, 352, 367, 372, 398, 415, 419, 445, 568, 569], "ζ = 1/2": [26, 26, 50, 50, 58, 58, 69, 69, 81, 81, 93, 93, 104, 104, 106, 106, 119, 119, 125, 125, 133, 133, 144, 144, 150, 150, 174, 174, 177, 177, 205, 205, 221, 221, 222, 222, 228, 228, 241, 241, 265, 265, 274, 274, 298, 298, 316, 316, 339, 339, 348, 348, 367, 367, 413, 413, 429, 429, 569, 569]}}, "density_of_states": {"bin_width_cm-1": 40, "percent_of_modes": [3, 11, 14, 15, 7, 14, 9, 6, 8, 5, 5, 0, 0, 0, 3], "percent_imaginary": 0.3}, "mean_frequency_cm-1": null, "zero_point_energy_meV_per_atom": null, "vibrational_entropy_J_per_K_mol_atoms": null, "isochoric_heat_capacity_J_per_K_mol_atoms": null}, "ground_state": {"method": "r²SCAN", "program": "our DFT code", "energy_above_hull_meV_per_atom": 50, "magnetic_order": "none"}, "notes_on_the_results": {"notes": ["There are imaginary modes at 1 of the 6 wavevectors that were calculated. The lowest calculated mode is 32i cm⁻¹ at the zone-boundary point q = (1, 0, 0). It has 63% of its kinetic energy on Ba and 33% on F. F moves furthest. So the crystal would distort at 0 K, unless zero-point motion prevents it. Heat can make such a structure stable, which harmonic phonons can't show.", "The sums over the modes don't count as values, since they need every mode to be real. With every imaginary mode, which is 0.3% of all, taken as a real one of the same size, the sums over the zone give a mean frequency of 211 cm⁻¹, a zero-point energy of 39.3 meV per atom, and at 298 K an entropy of 31.2 and a heat capacity of 22.4 J/(K·mol of atoms). The lowest gap in the spectrum runs from 452 to 566 cm⁻¹."]}, "run_times": {"this_property": ["Our DFT code, r²SCAN single point, 33 runs (20 atoms, 32 k-points): 22 to 31 s each on 4 vCPUs (AMD EPYC), summing to 14 min.", "Our DFT code, r²SCAN single point, 106 runs (40 atoms, 16 k-points): 9 to 20 s each on 16 vCPUs (AMD EPYC), summing to 25 min.", "Our DFT code, r²SCAN DFPT permittivity and Born charges with their ground state (20 atoms, 36 k-points, further k-points of its own for the field's response): 15 s on 16 vCPUs (AMD EPYC).", "phonopy, phonon spectrum and thermal properties from given force constants (20 atoms): 7 s on 4 vCPUs (AMD EPYC).", "phonopy, phonon density of states from given force constants (20 atoms): 4 s on 4 vCPUs (AMD EPYC).", "phonopy, phonon dispersion from given force constants (20 atoms): 2 s on 4 vCPUs (AMD EPYC).", "Together these used 7.7 vCPU-hours."]}}